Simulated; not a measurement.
{"material": "amorphous Ti₀.₇La₀.₃O₁.₈₅ on GaN", "family": "amorphous insulators on GaN and silicon carbide", "design": {"channel": "GaN", "host": "Ti", "guest": "La", "share": 0.3, "nitrogen": 0}, "what": "one periodic stack of amorphous Ti₀.₇La₀.₃O₁.₈₅ and GaN(0001), with two interfaces", "formula": "Ga120La12Ti28H18N120O83", "method": "Quenched from the melt with the learned potential PET-MAD, and partly relaxed in r²SCAN with the channel's inner planes held. The barriers use this stack's line-up, HSE06 edges for the channel, and dielectric-dependent PBE0 edges for the vibrating glass. The channel is two mirrored halves, whose backs are capped with hydrogen and face each other across a gap.", "check_against_measurements": {"summary": "Barriers for holes were compared with 18 photoemission values from three groups, mostly of simple oxides on GaN. A change of insulator within one group's values was 0.63 eV off, against 1.03 eV for predicting no change, but among the metal oxides alone it was hardly better than predicting no change. Barriers for electrons failed the same check (1.6 eV off, no better than no change), and oxynitrides, the interface's own dipole and the other properties are unchecked.", "properties": {"barrier for holes": {"bar": "missed, with an error in a change of 0.63 eV, where 0.5 was allowed and predicting no change gives 1.03", "least_change_taken_as_resolved": "0.65 eV"}}, "failed": {"barrier for electrons": "an error in a change of 1.63 eV, against a bar of 0.50 and 1.60 for predicting no change"}}, "known_limit": "Against 12 measured cases on GaN and SiC, ten of this method's conduction edges were within about 0.8 eV, as often high as low. MgO's was about 3 eV too low, and that of an oxide of Al and Ti 1.5 eV too high. So a change in the barrier for electrons between insulators was no better than predicting none.", "caveats": ["By our own rule, a cell is partly crystallised if its cations' strongest Bragg peak is over half a perfect crystal's. Glassy ones have 0.15 to 0.4 of it, and some lie between.", "The hybrid's gaps of these glasses can miss those of real films by about 2 eV either way. Silica's is 9.9 eV against a measured 8.9 (Afanas'ev and Stesmans, 2000), and MgO's barriers on GaN are 2.3 eV for holes and 0.1 for electrons, against a measured 1.2 and 2.8 (Supardan and colleagues, 2019)."], "against_photoemission": "This very pair wasn't compared. In the check's TiO₂ on GaN, the insulator's conduction edge over the channel's valence edge is 0.53 eV above one group's measured value, and the barrier for holes is 0.34 eV above one group's measured value. This design may miss by another amount.", "quench_ps": 13.8, "partly_crystallised": false, "strongest_bragg_peak_of_the_cations": 0.258, "barriers_ev": {"electrons": 1.042, "holes": 0.776}, "r2scan_gap_at_one_k_point_ev": 2.374, "largest_force_left_ev_angstrom": 0.394, "structure_from_learned_potential": {"lattice_angstrom": [[9.567, 5.524, 0.0], [-9.567, 5.524, 0.0], [0.0, 0.0, 46.339]], "sites_fractional": [["Ga", 0.0022, 0.5029, 0.6056], ["Ga", 0.1636, 0.8323, 0.6029], ["Ga", 0.0017, 0.9998, 0.6036], ["Ga", 0.1689, 0.3302, 0.6064], ["Ga", 0.3362, 0.6713, 0.6063], ["Ga", 0.3335, 0.1665, 0.6074], ["Ga", 0.5015, 0.5014, 0.6064], ["Ga", 0.6721, 0.8386, 0.6061], ["Ga", 0.5096, 0.0082, 0.6026], ["Ga", 0.6702, 0.3366, 0.6053], ["Ga", 0.8337, 0.6664, 0.6031], ["Ga", 0.838, 0.1734, 0.6051], ["N", 0.1698, 0.6675, 0.5916], ["N", 0.3353, 0.0019, 0.5921], ["N", 0.1697, 0.1665, 0.5914], ["N", 0.3335, 0.5007, 0.593], ["N", 0.5041, 0.8366, 0.5916], ["N", 0.5001, 0.3336, 0.5931], ["N", 0.6665, 0.6682, 0.5917], ["N", 0.836, 0.0043, 0.5921], ["N", 0.6738, 0.1749, 0.5899], ["N", 0.8355, 0.5006, 0.5908], ["N", 0.9984, 0.8335, 0.5897], ["N", 0.0073, 0.338, 0.5921], ["Ga", 0.1672, 0.6661, 0.5494], ["Ga", 0.3336, 0.001, 0.5495], ["Ga", 0.1676, 0.1671, 0.5494], ["Ga", 0.3331, 0.4999, 0.5502], ["Ga", 0.5004, 0.8332, 0.5495], ["Ga", 0.4998, 0.3332, 0.5501], ["Ga", 0.6662, 0.6668, 0.5495], ["Ga", 0.8332, 0.0005, 0.5495], ["Ga", 0.6682, 0.1684, 0.5486], ["Ga", 0.8337, 0.4996, 0.549], ["Ga", 0.9996, 0.8333, 0.5483], ["Ga", 0.0013, 0.3341, 0.5498], ["N", 0.0, 0.5, 0.5356], ["N", 0.1667, 0.8333, 0.5356], ["N", 0.0, 0.0, 0.5356], ["N", 0.1667, 0.3333, 0.5356], ["N", 0.3333, 0.6667, 0.5356], ["N", 0.3333, 0.1667, 0.5356], ["N", 0.5, 0.5, 0.5356], ["N", 0.6667, 0.8333, 0.5356], ["N", 0.5, 0.0, 0.5356], ["N", 0.6667, 0.3333, 0.5356], ["N", 0.8333, 0.6667, 0.5356], ["N", 0.8333, 0.1667, 0.5356], ["Ga", 0.0, 0.5, 0.4934], ["Ga", 0.1667, 0.8333, 0.4934], ["Ga", 0.0, 0.0, 0.4934], ["Ga", 0.1667, 0.3333, 0.4934], ["Ga", 0.3333, 0.6667, 0.4934], ["Ga", 0.3333, 0.1667, 0.4934], ["Ga", 0.5, 0.5, 0.4934], ["Ga", 0.6667, 0.8333, 0.4934], ["Ga", 0.5, 0.0, 0.4934], ["Ga", 0.6667, 0.3333, 0.4934], ["Ga", 0.8333, 0.6667, 0.4934], ["Ga", 0.8333, 0.1667, 0.4934], ["N", 0.1667, 0.6667, 0.4796], ["N", 0.3333, 1.0, 0.4796], ["N", 0.1667, 0.1667, 0.4796], ["N", 0.3333, 0.5, 0.4796], ["N", 0.5, 0.8333, 0.4796], ["N", 0.5, 0.3333, 0.4796], ["N", 0.6667, 0.6667, 0.4796], ["N", 0.8333, 1.0, 0.4796], ["N", 0.6667, 0.1667, 0.4796], ["N", 0.8333, 0.5, 0.4796], ["N", 0.0, 0.8333, 0.4796], ["N", 1.0, 0.3333, 0.4796], ["Ga", 0.1667, 0.6667, 0.4373], ["Ga", 0.3333, 1.0, 0.4373], ["Ga", 0.1667, 0.1667, 0.4373], ["Ga", 0.3333, 0.5, 0.4373], ["Ga", 0.5, 0.8333, 0.4373], ["Ga", 0.5, 0.3333, 0.4373], ["Ga", 0.6667, 0.6667, 0.4373], ["Ga", 0.8333, 1.0, 0.4373], ["Ga", 0.6667, 0.1667, 0.4373], ["Ga", 0.8333, 0.5, 0.4373], ["Ga", 0.0, 0.8333, 0.4373], ["Ga", 1.0, 0.3333, 0.4373], ["N", 0.0, 0.5, 0.4235], ["N", 0.1667, 0.8333, 0.4235], ["N", 0.0, 0.0, 0.4235], ["N", 0.1667, 0.3333, 0.4235], ["N", 0.3333, 0.6667, 0.4235], ["N", 0.3333, 0.1667, 0.4235], ["N", 0.5, 0.5, 0.4235], ["N", 0.6667, 0.8333, 0.4235], ["N", 0.5, 0.0, 0.4235], ["N", 0.6667, 0.3333, 0.4235], ["N", 0.8333, 0.6667, 0.4235], ["N", 0.8333, 0.1667, 0.4235], ["Ga", 0.0, 0.5, 0.3813], ["Ga", 0.1667, 0.8333, 0.3813], ["Ga", 0.0, 0.0, 0.3813], ["Ga", 0.1667, 0.3333, 0.3813], ["Ga", 0.3333, 0.6667, 0.3813], ["Ga", 0.3333, 0.1667, 0.3813], ["Ga", 0.5, 0.5, 0.3813], ["Ga", 0.6667, 0.8333, 0.3813], ["Ga", 0.5, 0.0, 0.3813], ["Ga", 0.6667, 0.3333, 0.3813], ["Ga", 0.8333, 0.6667, 0.3813], ["Ga", 0.8333, 0.1667, 0.3813], ["N", 0.1667, 0.6667, 0.3675], ["N", 0.3333, 1.0, 0.3675], ["N", 0.1667, 0.1667, 0.3675], ["N", 0.3333, 0.5, 0.3675], ["N", 0.5, 0.8333, 0.3675], ["N", 0.5, 0.3333, 0.3675], ["N", 0.6667, 0.6667, 0.3675], ["N", 0.8333, 1.0, 0.3675], ["N", 0.6667, 0.1667, 0.3675], ["N", 0.8333, 0.5, 0.3675], ["N", 0.0, 0.8333, 0.3675], ["N", 1.0, 0.3333, 0.3675], ["H", 0.3333, 1.0, 0.3455], ["H", 0.1667, 0.1667, 0.3455], ["H", 0.3333, 0.5, 0.3455], ["H", 0.5, 0.8333, 0.3455], ["H", 0.6667, 0.6667, 0.3455], ["H", 0.6667, 0.1667, 0.3455], ["H", 0.8333, 0.5, 0.3455], ["H", 0.0, 0.8333, 0.3455], ["H", 1.0, 0.3333, 0.3455], ["Ga", 0.9979, 0.4942, 0.9999], ["Ga", 0.1657, 0.8315, 0.0013], ["Ga", 0.9995, 0.9955, 0.002], ["Ga", 0.1661, 0.3308, 0.0015], ["Ga", 0.3316, 0.6655, 0.0025], ["Ga", 0.3288, 0.1639, 0.0001], ["Ga", 0.4993, 0.5056, 0.9981], ["Ga", 0.6647, 0.8341, 0.0007], ["Ga", 0.4968, 0.9997, 0.9991], ["Ga", 0.6605, 0.329, 0.0002], ["Ga", 0.8324, 0.6644, 0.9995], ["Ga", 0.8293, 0.1673, 0.0007], ["N", 0.1617, 0.6628, 0.014], ["N", 0.3318, 1.0, 0.0143], ["N", 0.1646, 0.1642, 0.0145], ["N", 0.3331, 0.4994, 0.0145], ["N", 0.4975, 0.8345, 0.014], ["N", 0.4956, 0.3356, 0.0123], ["N", 0.6668, 0.6671, 0.0134], ["N", 0.8334, 0.0008, 0.0134], ["N", 0.6615, 0.1637, 0.0143], ["N", 0.8307, 0.4952, 0.0128], ["N", 0.9979, 0.8283, 0.0146], ["N", 0.9988, 0.33, 0.0145], ["Ga", 0.1656, 0.666, 0.0563], ["Ga", 0.3337, 0.0003, 0.0562], ["Ga", 0.1669, 0.1665, 0.0565], ["Ga", 0.334, 0.4998, 0.0564], ["Ga", 0.5, 0.8343, 0.0562], ["Ga", 0.4994, 0.3341, 0.0554], ["Ga", 0.6666, 0.6664, 0.0557], ["Ga", 0.8334, 0.0004, 0.056], ["Ga", 0.6657, 0.166, 0.0562], ["Ga", 0.8332, 0.4994, 0.0556], ["Ga", 0.9996, 0.8322, 0.0565], ["Ga", 0.9999, 0.333, 0.0563], ["N", 0.0, 0.5, 0.0699], ["N", 0.1667, 0.8333, 0.0699], ["N", 0.0, 0.0, 0.0699], ["N", 0.1667, 0.3333, 0.0699], ["N", 0.3333, 0.6667, 0.0699], ["N", 0.3333, 0.1667, 0.0699], ["N", 0.5, 0.5, 0.0699], ["N", 0.6667, 0.8333, 0.0699], ["N", 0.5, 0.0, 0.0699], ["N", 0.6667, 0.3333, 0.0699], ["N", 0.8333, 0.6667, 0.0699], ["N", 0.8333, 0.1667, 0.0699], ["Ga", 0.0, 0.5, 0.1121], ["Ga", 0.1667, 0.8333, 0.1121], ["Ga", 0.0, 0.0, 0.1121], ["Ga", 0.1667, 0.3333, 0.1121], ["Ga", 0.3333, 0.6667, 0.1121], ["Ga", 0.3333, 0.1667, 0.1121], ["Ga", 0.5, 0.5, 0.1121], ["Ga", 0.6667, 0.8333, 0.1121], ["Ga", 0.5, 0.0, 0.1121], ["Ga", 0.6667, 0.3333, 0.1121], ["Ga", 0.8333, 0.6667, 0.1121], ["Ga", 0.8333, 0.1667, 0.1121], ["N", 0.1667, 0.6667, 0.1259], ["N", 0.3333, 1.0, 0.1259], ["N", 0.1667, 0.1667, 0.1259], ["N", 0.3333, 0.5, 0.1259], ["N", 0.5, 0.8333, 0.1259], ["N", 0.5, 0.3333, 0.1259], ["N", 0.6667, 0.6667, 0.1259], ["N", 0.8333, 1.0, 0.1259], ["N", 0.6667, 0.1667, 0.1259], ["N", 0.8333, 0.5, 0.1259], ["N", 0.0, 0.8333, 0.1259], ["N", 1.0, 0.3333, 0.1259], ["Ga", 0.1667, 0.6667, 0.1681], ["Ga", 0.3333, 1.0, 0.1681], ["Ga", 0.1667, 0.1667, 0.1681], ["Ga", 0.3333, 0.5, 0.1681], ["Ga", 0.5, 0.8333, 0.1681], ["Ga", 0.5, 0.3333, 0.1681], ["Ga", 0.6667, 0.6667, 0.1681], ["Ga", 0.8333, 1.0, 0.1681], ["Ga", 0.6667, 0.1667, 0.1681], ["Ga", 0.8333, 0.5, 0.1681], ["Ga", 0.0, 0.8333, 0.1681], ["Ga", 1.0, 0.3333, 0.1681], ["N", 0.0, 0.5, 0.182], ["N", 0.1667, 0.8333, 0.182], ["N", 0.0, 0.0, 0.182], ["N", 0.1667, 0.3333, 0.182], ["N", 0.3333, 0.6667, 0.182], ["N", 0.3333, 0.1667, 0.182], ["N", 0.5, 0.5, 0.182], ["N", 0.6667, 0.8333, 0.182], ["N", 0.5, 0.0, 0.182], ["N", 0.6667, 0.3333, 0.182], ["N", 0.8333, 0.6667, 0.182], ["N", 0.8333, 0.1667, 0.182], ["Ga", 0.0, 0.5, 0.2242], ["Ga", 0.1667, 0.8333, 0.2242], ["Ga", 0.0, 0.0, 0.2242], ["Ga", 0.1667, 0.3333, 0.2242], ["Ga", 0.3333, 0.6667, 0.2242], ["Ga", 0.3333, 0.1667, 0.2242], ["Ga", 0.5, 0.5, 0.2242], ["Ga", 0.6667, 0.8333, 0.2242], ["Ga", 0.5, 0.0, 0.2242], ["Ga", 0.6667, 0.3333, 0.2242], ["Ga", 0.8333, 0.6667, 0.2242], ["Ga", 0.8333, 0.1667, 0.2242], ["N", 0.1667, 0.6667, 0.238], ["N", 0.3333, 1.0, 0.238], ["N", 0.1667, 0.1667, 0.238], ["N", 0.3333, 0.5, 0.238], ["N", 0.5, 0.8333, 0.238], ["N", 0.5, 0.3333, 0.238], ["N", 0.6667, 0.6667, 0.238], ["N", 0.8333, 1.0, 0.238], ["N", 0.6667, 0.1667, 0.238], ["N", 0.8333, 0.5, 0.238], ["N", 0.0, 0.8333, 0.238], ["N", 1.0, 0.3333, 0.238], ["H", 0.3333, 1.0, 0.26], ["H", 0.1667, 0.1667, 0.26], ["H", 0.3333, 0.5, 0.26], ["H", 0.5, 0.8333, 0.26], ["H", 0.6667, 0.6667, 0.26], ["H", 0.6667, 0.1667, 0.26], ["H", 0.8333, 0.5, 0.26], ["H", 0.0, 0.8333, 0.26], ["H", 1.0, 0.3333, 0.26], ["Ti", 0.6883, 0.1784, 0.6662], ["O", 0.8349, 0.3523, 0.6893], ["O", 0.0359, 0.9128, 0.8252], ["O", 0.5168, 0.7372, 0.7539], ["Ti", 0.8419, 0.4981, 0.6675], ["O", 0.2799, 0.8349, 0.8323], ["O", 0.1434, 0.8264, 0.6422], ["O", 0.1882, 0.3437, 0.9618], ["O", 0.0202, 0.3684, 0.855], ["O", 0.9771, 0.1179, 0.6878], ["O", 0.9022, 0.267, 0.9099], ["La", 0.4937, 0.3526, 0.6869], ["O", 0.0532, 0.6443, 0.86], ["O", 0.6203, 0.9805, 0.7798], ["Ti", 0.8215, 0.3202, 0.9352], ["O", 0.656, 0.8472, 0.9613], ["La", 0.7589, 0.1782, 0.8634], ["O", 0.0112, 0.9834, 0.6436], ["Ti", 0.5124, 0.68, 0.6607], ["O", 0.4715, 0.0003, 0.959], ["O", 0.5006, 0.5159, 0.6467], ["O", 0.2803, 0.4518, 0.7071], ["O", 0.4152, 0.1748, 0.8587], ["La", 0.2203, 0.954, 0.8618], ["O", 0.0638, 0.8178, 0.7376], ["La", 0.8652, 0.035, 0.9301], ["O", 0.6783, 0.0274, 0.6872], ["O", 0.8635, 0.8248, 0.693], ["O", 0.0258, 0.305, 0.7343], ["O", 0.3109, 0.1504, 0.9594], ["Ti", 0.1877, 0.739, 0.7342], ["O", 0.3166, 0.1623, 0.6482], ["La", 0.4314, 0.7678, 0.8029], ["O", 0.6819, 0.3547, 0.6461], ["Ti", 0.0993, 0.0731, 0.7977], ["Ti", 0.7202, 0.8398, 0.7633], ["O", 0.193, 0.6534, 0.9167], ["O", 0.2778, 0.0998, 0.8065], ["O", 0.8722, 0.5024, 0.9178], ["Ti", 0.1465, 0.1348, 0.6673], ["O", 0.8499, 0.6622, 0.6428], ["O", 0.5143, 0.4648, 0.734], ["O", 0.8478, 0.2153, 0.8142], ["Ti", 0.3457, 0.8388, 0.9345], ["O", 0.7484, 0.3845, 0.8597], ["O", 0.8904, 0.9432, 0.7873], ["Ti", 0.2729, 0.2939, 0.9308], ["O", 0.5227, 0.6162, 0.8952], ["O", 0.8392, 0.6441, 0.8099], ["O", 0.9859, 0.6732, 0.6891], ["Ti", 0.8112, 0.9641, 0.693], ["O", 0.4731, 0.8045, 0.9177], ["La", 0.2479, 0.5905, 0.8704], ["O", 0.0152, 0.9805, 0.9622], ["O", 0.25, 0.7531, 0.7706], ["Ti", 0.5585, 0.6979, 0.9358], ["O", 0.9927, 0.5051, 0.6455], ["Ti", 0.8601, 0.6642, 0.7208], ["Ti", 0.9881, 0.8119, 0.6643], ["La", 0.6451, 0.494, 0.7789], ["O", 0.029, 0.8433, 0.9129], ["O", 0.5022, 0.5458, 0.9585], ["O", 0.64, 0.2989, 0.9604], ["O", 0.8496, 0.5293, 0.7469], ["Ti", 0.1517, 0.9725, 0.9405], ["O", 0.2141, 0.5437, 0.8204], ["Ti", 0.4606, 0.2009, 0.819], ["O", 0.1583, 0.2894, 0.6466], ["O", 0.9929, 0.4484, 0.7862], ["O", 0.577, 0.1102, 0.8267], ["O", 0.336, 0.033, 0.7347], ["Ti", 0.052, 0.3608, 0.8177], ["O", 0.5323, 0.6835, 0.6983], ["Ti", 0.6253, 0.7943, 0.8765], ["O", 0.5399, 0.1649, 0.6923], ["Ti", 0.8883, 0.5297, 0.8777], ["O", 0.7671, 0.2374, 0.7537], ["O", 0.4398, 0.3007, 0.9173], ["O", 0.2392, 0.2044, 0.7055], ["O", 0.6381, 0.2053, 0.9114], ["O", 0.7705, 0.9613, 0.731], ["La", 0.0749, 0.6859, 0.8075], ["O", 0.7288, 0.5291, 0.6954], ["La", 0.3414, 0.9417, 0.6702], ["O", 0.4836, 0.7631, 0.8527], ["O", 0.1431, 0.1327, 0.9161], ["La", 0.5531, 0.4203, 0.8727], ["O", 0.7908, 0.6181, 0.8836], ["O", 0.0855, 0.5552, 0.7261], ["O", 0.8392, 0.66, 0.9603], ["Ti", 0.499, 0.175, 0.9353], ["O", 0.1395, 0.1215, 0.7573], ["Ti", 0.8586, 0.6927, 0.9226], ["O", 0.5389, 0.0537, 0.6412], ["O", 0.6526, 0.7297, 0.7982], ["La", 0.5646, 0.0185, 0.731], ["Ti", 0.1785, 0.0183, 0.7281], ["O", 0.1032, 0.2232, 0.8123], ["O", 0.7635, 0.7166, 0.747], ["Ti", 0.4338, 0.5707, 0.7316], ["Ti", 0.1885, 0.3077, 0.7375], ["O", 0.7263, 0.9797, 0.8888], ["O", 0.2964, 0.4452, 0.7613], ["O", 0.323, 0.9771, 0.9147], ["O", 0.8367, 0.2003, 0.644], ["O", 0.5164, 0.3883, 0.8227], ["Ti", 0.69, 0.1611, 0.7932], ["O", 0.3191, 0.6614, 0.9622], ["O", 0.3386, 0.8142, 0.7105], ["O", 0.3594, 0.6882, 0.6464], ["O", 0.1839, 0.846, 0.9611], ["O", 0.671, 0.8294, 0.6464], ["Ti", 0.8331, 0.8015, 0.8177], ["Ti", 0.9311, 0.4049, 0.7496], ["O", 0.7463, 0.7759, 0.9196], ["O", 0.1443, 0.9655, 0.6875], ["O", 0.5828, 0.2532, 0.785], ["O", 0.2436, 0.4337, 0.9121], ["Ti", 0.1785, 0.5133, 0.9413], ["La", 0.0645, 0.3913, 0.681], ["O", 0.7571, 0.8039, 0.8521], ["O", 0.8162, 0.1781, 0.9611], ["O", 0.0077, 0.4599, 0.9598]]}, "structure_after_r2scan": {"lattice_angstrom": [[9.567, 5.524, 0.0], [-9.567, 5.524, 0.0], [0.0, 0.0, 46.339]], "sites_fractional": [["Ga", 0.0006, 0.501, 0.6062], ["Ga", 0.1618, 0.8307, 0.6034], ["Ga", 0.0004, 0.9983, 0.6042], ["Ga", 0.1672, 0.3284, 0.6071], ["Ga", 0.3348, 0.67, 0.6061], ["Ga", 0.3317, 0.1649, 0.6079], ["Ga", 0.4997, 0.5, 0.6064], ["Ga", 0.6705, 0.8369, 0.6063], ["Ga", 0.5076, 0.0067, 0.6031], ["Ga", 0.6683, 0.3352, 0.6057], ["Ga", 0.8324, 0.6648, 0.6035], ["Ga", 0.8361, 0.172, 0.6057], ["N", 0.1678, 0.6661, 0.5917], ["N", 0.3335, 0.0006, 0.5922], ["N", 0.1683, 0.1651, 0.5917], ["N", 0.3318, 0.4991, 0.593], ["N", 0.5032, 0.8359, 0.5916], ["N", 0.4983, 0.3321, 0.5932], ["N", 0.6653, 0.6669, 0.5918], ["N", 0.8349, 0.0031, 0.5923], ["N", 0.6722, 0.1735, 0.5902], ["N", 0.8342, 0.499, 0.591], ["N", 0.997, 0.8322, 0.5899], ["N", 0.0057, 0.3363, 0.5923], ["Ga", 0.1668, 0.6659, 0.5496], ["Ga", 0.3333, 0.0009, 0.5497], ["Ga", 0.1674, 0.167, 0.5497], ["Ga", 0.3326, 0.4995, 0.5503], ["Ga", 0.5005, 0.8333, 0.5496], ["Ga", 0.4996, 0.3329, 0.5503], ["Ga", 0.6661, 0.6667, 0.5497], ["Ga", 0.8332, 0.0004, 0.5498], ["Ga", 0.6681, 0.1683, 0.5489], ["Ga", 0.8336, 0.4994, 0.5493], ["Ga", 0.9994, 0.8333, 0.5486], ["Ga", 0.0012, 0.334, 0.5501], ["N", 0.0, 0.5, 0.5356], ["N", 0.1667, 0.8333, 0.5356], ["N", 0.0, 0.0, 0.5356], ["N", 0.1667, 0.3333, 0.5356], ["N", 0.3333, 0.6667, 0.5356], ["N", 0.3333, 0.1667, 0.5356], ["N", 0.5, 0.5, 0.5356], ["N", 0.6667, 0.8333, 0.5356], ["N", 0.5, 0.0, 0.5356], ["N", 0.6667, 0.3333, 0.5356], ["N", 0.8333, 0.6667, 0.5356], ["N", 0.8333, 0.1667, 0.5356], ["Ga", 0.0, 0.5, 0.4934], ["Ga", 0.1667, 0.8333, 0.4934], ["Ga", 0.0, 0.0, 0.4934], ["Ga", 0.1667, 0.3333, 0.4934], ["Ga", 0.3333, 0.6667, 0.4934], ["Ga", 0.3333, 0.1667, 0.4934], ["Ga", 0.5, 0.5, 0.4934], ["Ga", 0.6667, 0.8333, 0.4934], ["Ga", 0.5, 0.0, 0.4934], ["Ga", 0.6667, 0.3333, 0.4934], ["Ga", 0.8333, 0.6667, 0.4934], ["Ga", 0.8333, 0.1667, 0.4934], ["N", 0.1667, 0.6667, 0.4796], ["N", 0.3333, 1.0, 0.4796], ["N", 0.1667, 0.1667, 0.4796], ["N", 0.3333, 0.5, 0.4796], ["N", 0.5, 0.8333, 0.4796], ["N", 0.5, 0.3333, 0.4796], ["N", 0.6667, 0.6667, 0.4796], ["N", 0.8333, 1.0, 0.4796], ["N", 0.6667, 0.1667, 0.4796], ["N", 0.8333, 0.5, 0.4796], ["N", 0.0, 0.8333, 0.4796], ["N", 1.0, 0.3333, 0.4796], ["Ga", 0.1667, 0.6667, 0.4373], ["Ga", 0.3333, 1.0, 0.4373], ["Ga", 0.1667, 0.1667, 0.4373], ["Ga", 0.3333, 0.5, 0.4373], ["Ga", 0.5, 0.8333, 0.4373], ["Ga", 0.5, 0.3333, 0.4373], ["Ga", 0.6667, 0.6667, 0.4373], ["Ga", 0.8333, 1.0, 0.4373], ["Ga", 0.6667, 0.1667, 0.4373], ["Ga", 0.8333, 0.5, 0.4373], ["Ga", 0.0, 0.8333, 0.4373], ["Ga", 1.0, 0.3333, 0.4373], ["N", 0.0, 0.5, 0.4235], ["N", 0.1667, 0.8333, 0.4235], ["N", 0.0, 0.0, 0.4235], ["N", 0.1667, 0.3333, 0.4235], ["N", 0.3333, 0.6667, 0.4235], ["N", 0.3333, 0.1667, 0.4235], ["N", 0.5, 0.5, 0.4235], ["N", 0.6667, 0.8333, 0.4235], ["N", 0.5, 0.0, 0.4235], ["N", 0.6667, 0.3333, 0.4235], ["N", 0.8333, 0.6667, 0.4235], ["N", 0.8333, 0.1667, 0.4235], ["Ga", 0.0, 0.5, 0.3813], ["Ga", 0.1667, 0.8333, 0.3813], ["Ga", 0.0, 0.0, 0.3813], ["Ga", 0.1667, 0.3333, 0.3813], ["Ga", 0.3333, 0.6667, 0.3813], ["Ga", 0.3333, 0.1667, 0.3813], ["Ga", 0.5, 0.5, 0.3813], ["Ga", 0.6667, 0.8333, 0.3813], ["Ga", 0.5, 0.0, 0.3813], ["Ga", 0.6667, 0.3333, 0.3813], ["Ga", 0.8333, 0.6667, 0.3813], ["Ga", 0.8333, 0.1667, 0.3813], ["N", 0.1667, 0.6667, 0.3675], ["N", 0.3333, 1.0, 0.3675], ["N", 0.1667, 0.1667, 0.3675], ["N", 0.3333, 0.5, 0.3675], ["N", 0.5, 0.8333, 0.3675], ["N", 0.5, 0.3333, 0.3675], ["N", 0.6667, 0.6667, 0.3675], ["N", 0.8333, 1.0, 0.3675], ["N", 0.6667, 0.1667, 0.3675], ["N", 0.8333, 0.5, 0.3675], ["N", 0.0, 0.8333, 0.3675], ["N", 1.0, 0.3333, 0.3675], ["H", 0.3333, 1.0, 0.3455], ["H", 0.1667, 0.1667, 0.3455], ["H", 0.3333, 0.5, 0.3455], ["H", 0.5, 0.8333, 0.3455], ["H", 0.6667, 0.6667, 0.3455], ["H", 0.6667, 0.1667, 0.3455], ["H", 0.8333, 0.5, 0.3455], ["H", 0.0, 0.8333, 0.3455], ["H", 1.0, 0.3333, 0.3455], ["Ga", 0.0007, 0.4999, 0.0021], ["Ga", 0.1666, 0.8353, 0.0009], ["Ga", 0.9995, 0.9985, 0.0017], ["Ga", 0.1668, 0.3355, 0.0008], ["Ga", 0.3333, 0.6686, 0.0004], ["Ga", 0.3289, 0.1664, 0.0002], ["Ga", 0.4997, 0.5077, 0.9983], ["Ga", 0.666, 0.8362, 0.9998], ["Ga", 0.4979, 0.0032, 0.9991], ["Ga", 0.6628, 0.3315, 0.9992], ["Ga", 0.8336, 0.6667, 0.9987], ["Ga", 0.8328, 0.1704, 0.9998], ["N", 0.1676, 0.6696, 0.0142], ["N", 0.3328, 0.0029, 0.0145], ["N", 0.1649, 0.168, 0.0143], ["N", 0.3339, 0.5034, 0.0142], ["N", 0.4988, 0.8366, 0.0134], ["N", 0.4976, 0.3377, 0.0121], ["N", 0.6684, 0.6696, 0.0131], ["N", 0.8332, 0.0026, 0.0133], ["N", 0.6645, 0.1668, 0.0138], ["N", 0.8305, 0.4981, 0.013], ["N", 0.9983, 0.8307, 0.0144], ["N", 0.9996, 0.3321, 0.0148], ["Ga", 0.1673, 0.6674, 0.0562], ["Ga", 0.3337, 0.0005, 0.0561], ["Ga", 0.1668, 0.1671, 0.0562], ["Ga", 0.3338, 0.5006, 0.056], ["Ga", 0.4998, 0.8342, 0.0557], ["Ga", 0.4997, 0.3344, 0.0551], ["Ga", 0.667, 0.6669, 0.0554], ["Ga", 0.8331, 0.0005, 0.0557], ["Ga", 0.6661, 0.1664, 0.0557], ["Ga", 0.8324, 0.4997, 0.0556], ["Ga", 0.9995, 0.8323, 0.0562], ["Ga", 0.9999, 0.3325, 0.0564], ["N", 0.0, 0.5, 0.0699], ["N", 0.1667, 0.8333, 0.0699], ["N", 0.0, 0.0, 0.0699], ["N", 0.1667, 0.3333, 0.0699], ["N", 0.3333, 0.6667, 0.0699], ["N", 0.3333, 0.1667, 0.0699], ["N", 0.5, 0.5, 0.0699], ["N", 0.6667, 0.8333, 0.0699], ["N", 0.5, 0.0, 0.0699], ["N", 0.6667, 0.3333, 0.0699], ["N", 0.8333, 0.6667, 0.0699], ["N", 0.8333, 0.1667, 0.0699], ["Ga", 0.0, 0.5, 0.1121], ["Ga", 0.1667, 0.8333, 0.1121], ["Ga", 0.0, 0.0, 0.1121], ["Ga", 0.1667, 0.3333, 0.1121], ["Ga", 0.3333, 0.6667, 0.1121], ["Ga", 0.3333, 0.1667, 0.1121], ["Ga", 0.5, 0.5, 0.1121], ["Ga", 0.6667, 0.8333, 0.1121], ["Ga", 0.5, 0.0, 0.1121], ["Ga", 0.6667, 0.3333, 0.1121], ["Ga", 0.8333, 0.6667, 0.1121], ["Ga", 0.8333, 0.1667, 0.1121], ["N", 0.1667, 0.6667, 0.1259], ["N", 0.3333, 1.0, 0.1259], ["N", 0.1667, 0.1667, 0.1259], ["N", 0.3333, 0.5, 0.1259], ["N", 0.5, 0.8333, 0.1259], ["N", 0.5, 0.3333, 0.1259], ["N", 0.6667, 0.6667, 0.1259], ["N", 0.8333, 1.0, 0.1259], ["N", 0.6667, 0.1667, 0.1259], ["N", 0.8333, 0.5, 0.1259], ["N", 0.0, 0.8333, 0.1259], ["N", 1.0, 0.3333, 0.1259], ["Ga", 0.1667, 0.6667, 0.1681], ["Ga", 0.3333, 1.0, 0.1681], ["Ga", 0.1667, 0.1667, 0.1681], ["Ga", 0.3333, 0.5, 0.1681], ["Ga", 0.5, 0.8333, 0.1681], ["Ga", 0.5, 0.3333, 0.1681], ["Ga", 0.6667, 0.6667, 0.1681], ["Ga", 0.8333, 1.0, 0.1681], ["Ga", 0.6667, 0.1667, 0.1681], ["Ga", 0.8333, 0.5, 0.1681], ["Ga", 0.0, 0.8333, 0.1681], ["Ga", 1.0, 0.3333, 0.1681], ["N", 0.0, 0.5, 0.182], ["N", 0.1667, 0.8333, 0.182], ["N", 0.0, 0.0, 0.182], ["N", 0.1667, 0.3333, 0.182], ["N", 0.3333, 0.6667, 0.182], ["N", 0.3333, 0.1667, 0.182], ["N", 0.5, 0.5, 0.182], ["N", 0.6667, 0.8333, 0.182], ["N", 0.5, 0.0, 0.182], ["N", 0.6667, 0.3333, 0.182], ["N", 0.8333, 0.6667, 0.182], ["N", 0.8333, 0.1667, 0.182], ["Ga", 0.0, 0.5, 0.2242], ["Ga", 0.1667, 0.8333, 0.2242], ["Ga", 0.0, 0.0, 0.2242], ["Ga", 0.1667, 0.3333, 0.2242], ["Ga", 0.3333, 0.6667, 0.2242], ["Ga", 0.3333, 0.1667, 0.2242], ["Ga", 0.5, 0.5, 0.2242], ["Ga", 0.6667, 0.8333, 0.2242], ["Ga", 0.5, 0.0, 0.2242], ["Ga", 0.6667, 0.3333, 0.2242], ["Ga", 0.8333, 0.6667, 0.2242], ["Ga", 0.8333, 0.1667, 0.2242], ["N", 0.1667, 0.6667, 0.238], ["N", 0.3333, 1.0, 0.238], ["N", 0.1667, 0.1667, 0.238], ["N", 0.3333, 0.5, 0.238], ["N", 0.5, 0.8333, 0.238], ["N", 0.5, 0.3333, 0.238], ["N", 0.6667, 0.6667, 0.238], ["N", 0.8333, 1.0, 0.238], ["N", 0.6667, 0.1667, 0.238], ["N", 0.8333, 0.5, 0.238], ["N", 0.0, 0.8333, 0.238], ["N", 1.0, 0.3333, 0.238], ["H", 0.3333, 1.0, 0.26], ["H", 0.1667, 0.1667, 0.26], ["H", 0.3333, 0.5, 0.26], ["H", 0.5, 0.8333, 0.26], ["H", 0.6667, 0.6667, 0.26], ["H", 0.6667, 0.1667, 0.26], ["H", 0.8333, 0.5, 0.26], ["H", 0.0, 0.8333, 0.26], ["H", 1.0, 0.3333, 0.26], ["Ti", 0.6816, 0.1749, 0.6667], ["O", 0.8272, 0.3477, 0.6896], ["O", 0.0126, 0.9092, 0.8295], ["O", 0.5086, 0.7287, 0.7546], ["Ti", 0.8376, 0.4963, 0.6679], ["O", 0.2675, 0.8155, 0.8384], ["O", 0.139, 0.8236, 0.6425], ["O", 0.1882, 0.3551, 0.9614], ["O", 0.9925, 0.387, 0.8583], ["O", 0.9743, 0.1151, 0.6885], ["O", 0.8275, 0.1871, 0.9058], ["La", 0.4889, 0.3498, 0.687], ["O", 0.0273, 0.6493, 0.8615], ["O", 0.6255, 0.9728, 0.7784], ["Ti", 0.7952, 0.2857, 0.9322], ["O", 0.6577, 0.8452, 0.9603], ["La", 0.6818, 0.1319, 0.8645], ["O", 0.0075, 0.9804, 0.644], ["Ti", 0.5076, 0.6763, 0.6607], ["O", 0.4722, 0.0084, 0.9594], ["O", 0.4948, 0.5118, 0.6467], ["O", 0.2677, 0.4433, 0.708], ["O", 0.4254, 0.1611, 0.8589], ["La", 0.2011, 0.9477, 0.8638], ["O", 0.0523, 0.8105, 0.7379], ["La", 0.8618, 0.0212, 0.9259], ["O", 0.6733, 0.0227, 0.687], ["O", 0.857, 0.8202, 0.6928], ["O", 0.0157, 0.3006, 0.7356], ["O", 0.3091, 0.1528, 0.96], ["Ti", 0.1829, 0.7391, 0.7362], ["O", 0.3123, 0.1587, 0.6487], ["La", 0.4338, 0.7819, 0.8037], ["O", 0.6777, 0.3511, 0.6463], ["Ti", 0.076, 0.066, 0.8], ["Ti", 0.714, 0.838, 0.7645], ["O", 0.2, 0.6819, 0.9162], ["O", 0.2548, 0.0875, 0.8102], ["O", 0.9327, 0.4457, 0.9143], ["Ti", 0.1421, 0.1301, 0.6681], ["O", 0.846, 0.6586, 0.643], ["O", 0.5056, 0.4596, 0.7338], ["O", 0.8186, 0.2056, 0.8188], ["Ti", 0.3531, 0.8548, 0.934], ["O", 0.7384, 0.3742, 0.8572], ["O", 0.8808, 0.9358, 0.7888], ["Ti", 0.26, 0.3091, 0.9292], ["O", 0.4948, 0.6091, 0.8986], ["O", 0.837, 0.6438, 0.8061], ["O", 0.9783, 0.6673, 0.6894], ["Ti", 0.8069, 0.9599, 0.6929], ["O", 0.4833, 0.8355, 0.9155], ["La", 0.2496, 0.6101, 0.8698], ["O", 0.0107, 0.9837, 0.9622], ["O", 0.2453, 0.757, 0.773], ["Ti", 0.5355, 0.6953, 0.9366], ["O", 0.9898, 0.5013, 0.646], ["Ti", 0.8514, 0.6571, 0.7222], ["Ti", 0.9831, 0.8077, 0.6652], ["La", 0.6272, 0.4857, 0.7798], ["O", 0.0232, 0.8601, 0.9113], ["O", 0.4986, 0.5478, 0.959], ["O", 0.6407, 0.2986, 0.9595], ["O", 0.8336, 0.5175, 0.7474], ["Ti", 0.1488, 0.9793, 0.9404], ["O", 0.1875, 0.5313, 0.8216], ["Ti", 0.4424, 0.1894, 0.8193], ["O", 0.1538, 0.2857, 0.6471], ["O", 0.9702, 0.434, 0.7884], ["O", 0.5367, 0.0632, 0.8213], ["O", 0.3227, 0.0188, 0.7361], ["Ti", 0.0236, 0.353, 0.8213], ["O", 0.5202, 0.6764, 0.6983], ["Ti", 0.6226, 0.7668, 0.8752], ["O", 0.5341, 0.1592, 0.6928], ["Ti", 0.8974, 0.4875, 0.877], ["O", 0.7547, 0.2284, 0.7541], ["O", 0.4272, 0.3081, 0.9174], ["O", 0.2327, 0.1975, 0.7068], ["O", 0.6166, 0.216, 0.9093], ["O", 0.764, 0.9523, 0.7307], ["La", 0.0663, 0.6744, 0.8092], ["O", 0.7227, 0.5247, 0.6955], ["La", 0.335, 0.9357, 0.6709], ["O", 0.4816, 0.7449, 0.851], ["O", 0.1344, 0.1406, 0.9164], ["La", 0.562, 0.4187, 0.8734], ["O", 0.785, 0.5563, 0.8978], ["O", 0.0774, 0.5549, 0.7293], ["O", 0.8395, 0.6589, 0.9592], ["Ti", 0.4811, 0.1841, 0.9357], ["O", 0.1291, 0.1151, 0.7594], ["Ti", 0.8518, 0.7029, 0.9221], ["O", 0.5321, 0.0505, 0.6416], ["O", 0.6451, 0.7288, 0.7997], ["La", 0.5593, 0.007, 0.7307], ["Ti", 0.1689, 0.0128, 0.7294], ["O", 0.0766, 0.2156, 0.8152], ["O", 0.7551, 0.7116, 0.7474], ["Ti", 0.4232, 0.5641, 0.732], ["Ti", 0.1782, 0.3011, 0.7387], ["O", 0.7365, 0.9535, 0.877], ["O", 0.2895, 0.4376, 0.762], ["O", 0.3217, 0.995, 0.9156], ["O", 0.8313, 0.1962, 0.6444], ["O", 0.4942, 0.3752, 0.8234], ["Ti", 0.6778, 0.1521, 0.7933], ["O", 0.3329, 0.6735, 0.9594], ["O", 0.331, 0.8064, 0.7114], ["O", 0.358, 0.6891, 0.646], ["O", 0.1791, 0.8528, 0.9609], ["O", 0.6674, 0.8256, 0.6465], ["Ti", 0.8177, 0.7823, 0.8199], ["Ti", 0.9182, 0.3976, 0.7507], ["O", 0.7299, 0.7689, 0.9162], ["O", 0.1377, 0.9608, 0.6883], ["O", 0.5787, 0.2528, 0.7873], ["O", 0.2154, 0.4349, 0.9104], ["Ti", 0.1627, 0.5285, 0.939], ["La", 0.0526, 0.38, 0.6814], ["O", 0.7181, 0.7017, 0.8541], ["O", 0.8284, 0.1793, 0.9601], ["O", 0.0232, 0.4869, 0.9636]]}, "definitions": "The barrier for holes is the channel's valence edge less the insulator's, and that for electrons is the insulator's conduction edge less the channel's. By our own rule, the glass's valence edge passes over one filled level for every 20 anions, which in oxides usually puts it 0.2 to 0.7 eV under the highest, and with nitrogen can put it further. Its conduction edge passes over up to as many empty levels that are spread over fewer than ten atoms.", "run_times": ["r²SCAN and HSE06 on the channel's crystal (4 atoms): 11 s on 16 vCPUs (Intel Xeon).", "melt, quench and vibrations of the glass with PET-MAD, 6 runs (97 atoms): 1,391 to 2,574 s each on 4 vCPUs (AMD EPYC, Intel Xeon).", "r²SCAN relaxation of the glass in the DFT code, 6 runs (97 atoms): 139 to 538 s each on 16 vCPUs (AMD EPYC, Intel Xeon).", "levels of the glass in the DFT code, once with HSE06 and twice with dielectric-dependent PBE0, 6 runs (97 atoms): 231 to 970 s each on 16 vCPUs (AMD EPYC, Intel Xeon).", "melt and quench of the insulator on the channel with PET-MAD, 10 runs (291 atoms): 778 to 7,437 s each on 16 vCPUs (AMD EPYC, Intel Xeon).", "r²SCAN relaxation of the stack in the DFT code, 10 runs (381 atoms): 522 to 970 s each on 16 vCPUs (AMD EPYC, Intel Xeon)."]}